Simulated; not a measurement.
{"material": "amorphous In₅₇Hf₂₅Zn₁₈ oxide", "nominal_atomic_percent": {"Hf": 9.86, "In": 22.49, "O": 60.55, "Zn": 7.1}, "how_its_cells_were_made": "The learned potential PET-MAD-S 1.6 cooled 6 melts of about 98 atoms (starting temperature 4000 to 4400 K) at 87 to 97 K/ps, with its pressure corrected to DFT's, to 45% of their starting temperature, and then to 300 K in a few ps. VASP, in r²SCAN+rVV10 without spin, then relaxed each glass's atoms and volume at 0 K. Springs kept the hot anions from pairing. So fast a quench leaves more disorder than a real glass has, and the composition may really crystallise or unmix.", "cell": "Number 2 of 6. One cell's values scatter about the glass's.", "atoms_in_the_cell": {"Hf": 10, "In": 22, "O": 60, "Zn": 7}, "structure": {"method": "A learned potential's quench, last relaxed in r²SCAN+rVV10 by our DFT code.", "cubic_cell_side_angstrom": 10.734, "positions_angstrom": {"Hf": [[4.75, 1.45, 8.46], [0.37, 2.87, 3.83], [4.65, 4.27, 6.99], [2.27, 7.88, 1.08], [9.94, 6.75, 9.28], [7.53, 2.6, 5.91], [1.08, 4.74, 0.86], [9.66, 2.2, 0.7], [8.96, 5.67, 2.23], [6.44, 3.64, 2.72]], "In": [[3.67, 9.18, 3.8], [10.65, 9.96, 9.75], [2.65, 9.45, 8.44], [5.78, 6.78, 1.34], [3.56, 2.35, 1.1], [7.79, 0.73, 8.94], [9.04, 5.64, 5.76], [8.05, 9.18, 0.93], [0.6, 10.3, 2.76], [5.93, 6.13, 4.8], [3.4, 6.98, 6.46], [5.67, 9.82, 6.16], [8.5, 8.38, 4.03], [4.83, 9.89, 0.55], [3.23, 4.55, 3.49], [6.39, 7.29, 8.87], [1.19, 4.5, 6.64], [8.61, 9.05, 6.87], [0.09, 0.67, 6.41], [6.78, 4.29, 10.04], [8.3, 0.74, 3.46], [1.51, 2.15, 9.26]], "O": [[10.27, 9.41, 5.58], [3.37, 1.33, 9.87], [8.59, 0.39, 0.17], [3.76, 2.42, 6.92], [8.3, 2.73, 9.72], [2.11, 3.39, 4.93], [7.59, 7.12, 5.44], [10.19, 4.01, 2.19], [7.32, 4.99, 1.23], [1.78, 8.64, 3.26], [7.82, 4.78, 3.79], [7.51, 9.98, 5.07], [0.8, 9.2, 0.92], [5.94, 0.56, 9.94], [5.52, 3.44, 8.6], [4.31, 0.15, 4.81], [6.71, 1.98, 4.1], [1.98, 6.34, 10.6], [3.32, 8.83, 10.29], [8.44, 3.99, 6.95], [5.22, 5.45, 2.87], [10.16, 6.11, 0.59], [3.97, 5.39, 5.24], [0.73, 8.24, 8.74], [4.18, 8.17, 1.96], [6.27, 8.41, 0.0], [0.4, 1.03, 10.64], [0.45, 2.64, 7.49], [9.85, 6.78, 3.74], [1.39, 6.46, 5.77], [9.32, 1.8, 5.09], [1.87, 3.28, 2.26], [4.49, 2.87, 3.09], [1.24, 0.94, 4.56], [6.09, 4.02, 5.61], [10.48, 4.36, 5.01], [7.65, 7.47, 2.24], [2.5, 8.79, 6.49], [6.67, 1.31, 7.19], [0.01, 3.53, 10.36], [5.21, 5.89, 10.21], [5.3, 6.32, 7.33], [9.08, 8.54, 9.96], [7.98, 2.38, 1.96], [2.94, 5.15, 7.76], [5.62, 3.02, 0.79], [0.05, 5.24, 8.3], [9.51, 7.2, 7.21], [10.37, 1.39, 2.52], [6.8, 9.06, 7.82], [6.49, 10.55, 2.07], [9.25, 9.75, 2.68], [1.99, 6.03, 2.44], [1.32, 0.24, 8.16], [2.61, 3.76, 10.51], [4.4, 10.4, 7.71], [9.39, 10.72, 7.94], [7.98, 5.97, 9.28], [4.89, 8.08, 5.07], [3.72, 0.35, 1.92]], "Zn": [[3.42, 5.37, 9.66], [3.01, 1.62, 5.28], [1.02, 6.88, 3.94], [9.63, 3.66, 8.49], [0.61, 8.08, 6.65], [5.17, 0.94, 3.25], [6.74, 1.37, 0.81]]}}, "density": {"method": "The volume that VASP's r²SCAN+rVV10 gave after the learned potential's quench.", "known_error": "It was 4% from the measured density (root mean square) in 45 oxide glasses and dense films.", "g_per_cm3": 7.69}, "thermal_conductivity": {"method": "Calculated by the harmonic theory of Allen and Feldman, in r²SCAN+rVV10 without spin, by our plane-wave PAW DFT code. That relaxed the cell's atoms again at its volume, to 0.003 eV/Å, and found its force constants by perturbation theory, at 500 eV and Γ. They were interpolated to 4×4×4 wavevectors, with the long-ranged forces of the Born charges. A mode's diffusivity sums its couplings to the others by the heat flux, and we gave that sum's delta function a Gaussian's standard deviation of 1 meV, which is four spacings of the lower half of the modes. The modes have Bose–Einstein statistics, and the structure is frozen at every temperature. Anharmonicity, the long free paths of sound waves, any electrons' heat and a film's interfaces are left out.", "known_error": "It usually reads low, and it failed its check on films. For about 55 bulk oxide glasses at room temperature, it gave a median 0.8 of the measured value, and 0.65 to 1.1 for eight in ten. About a quarter of those were measured as diffusivities, which we multiplied by our own heat capacities. For 19 oxide and nitride films the median was 0.8 too, but that range was 0.5 to 1.6, and it predicted the changes between one laboratory's films no better than assuming none. In–Zn and In–Ga–Zn oxides read 0.45 to 0.75, and no oxide of Hf or Zr could be checked. Other temperatures are nearly unchecked, and the cold values can be much lower still, as Si₃N₄'s was at 100 K.", "at_300_k_w_per_m_k": 0.832, "along_x_y_and_z_at_300_k_w_per_m_k": [0.87, 0.852, 0.773], "by_temperature_w_per_m_k": {"100 K": 0.432, "150 K": 0.588, "200 K": 0.7, "250 K": 0.778, "300 K": 0.832, "400 K": 0.896, "500 K": 0.931, "600 K": 0.951}}, "dielectric_response": {"method": "Perturbation theory in r²SCAN+rVV10 by our DFT code, on a shifted 2×2×2 mesh, with the ions' part from the harmonic modes at Γ. One soft mode can dominate that part in a cell.", "known_error": "These weren't themselves checked against measurements. In 356 oxide cells both constants were a median 2% above those of a method in VASP, whose static constant erred by about 25% against measured oxides. That one was 1.6 to 1.8 times too high for five of nine films with much La or Zr, and only 0.4 to 0.6 of the four highest measured constants, those of Nb₂O₅, SrTa₂O₆, LaLuO₃ and a bismuth borate.", "electronic_dielectric_constant": 4.43, "static_dielectric_constant": 17.2, "mean_born_charges_e": {"Hf": 4.88, "In": 3.34, "O": -2.29, "Zn": 2.17}}, "run_times": ["r²SCAN+rVV10 relaxation, perturbation theory with a field and Allen–Feldman sums in our DFT code (99 atoms): 849 s on 16 vCPUs (AMD EPYC)."]}